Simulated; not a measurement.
{"formula": "Y5Mo2O12", "space_group": "Pmn2_1", "property": "dielectric response", "method": {"name": "r²SCAN+U (U = 2.7 eV on Mo) finite displacements for the vibrations and the Born charges, by forces and Berry phases, and HSE06 perturbation theory for the electronic permittivity, at 0 K, in its magnetic order", "program": "dft", "known_error": "In our tests of this method on magnetic insulators in which HSE06 gave a value, most of them with a U, the electronic permittivity was typically 5% from the measured one (12 crystals, whose mean errors reached 10%), and the static one typically 7% (15, many measured at room temperature, whose mean errors reached 21%), but no tested crystal had a moment on a 4d or 5d metal."}, "notes": ["Perturbation theory here doesn't take r²SCAN with spin, so the electronic permittivity is HSE06's, on the same structure.", "The indices and the reflectance, at normal incidence, hold well below the gap and above the vibrations, and the polarisability is by Clausius and Mossotti's relation. A single permittivity is a mean over directions, and the single index and the reflectance follow from the mean electronic permittivity. The principal indices are listed lowest first, and the birefringence is their spread.", "Tensors have x along a and y in the plane of a and b, and a Born tensor is that of the atom at its site's listed position, with a row for each direction of the field. An element's sites are numbered in the structure's order.", "The listed frequencies are harmonic, at Γ and transverse, with each degenerate set given once. Stability away from Γ wasn't calculated.", "The static permittivity is for a cell that keeps its shape, so it leaves out any part from a piezoelectric strain.", "The remaining notes are on the crystal's structure and ground state.", "The gap in r²SCAN+U may be too narrow, but a U on Mo or W can also open a gap in a crystal that is really a metal.", "r²SCAN+U can choose the wrong magnetic order, or give one to a crystal that really has none.", "With a U, an order of the d orbitals can distort a crystal far more than it really does."], "caution": "Some of these results are doubtful; see the notes after them.", "values": {"static_permittivity": 15.6, "electronic_permittivity": 4.45, "ionic_permittivity": 11.2, "refractive_index": 2.11, "principal_refractive_indices": [1.952, 2.096, 2.271], "birefringence": 0.319, "reflectance_below_the_gap": 0.127, "electronic_polarisability_Å3_per_formula_unit": 32.2, "static_permittivity_tensor": [[16.3, 0, 0], [0, 13.0, 0], [0, 0, 17.6]], "electronic_permittivity_tensor": [[4.39, 0, 0], [0, 3.81, 0], [0, 0, 5.16]], "born_charges_e": [{"site": "Y1", "mean": 4.34, "tensor": [[4.65, 0, 0], [0, 4.87, 0], [0, -0.1, 3.51]]}, {"site": "Y2", "mean": 3.95, "tensor": [[4.34, -0.62, 0.07], [-0.37, 3.91, 0.03], [-0.16, 0.03, 3.61]]}, {"site": "Y3", "mean": 3.62, "tensor": [[3.43, 0.71, 0.11], [0.31, 3.65, -0.09], [0.02, -0.02, 3.79]]}, {"site": "Mo1", "mean": 3.89, "tensor": [[5.24, 0, 0], [0, 2.71, -0.5], [0, -0.93, 3.72]]}, {"site": "Mo2", "mean": 5.26, "tensor": [[6.31, 0, 0], [0, 3.33, -0.25], [0, 0.28, 6.14]]}, {"site": "O1", "mean": -1.82, "tensor": [[-1.07, 0, 0], [0, -3.09, 0.16], [0, 0.27, -1.3]]}, {"site": "O2", "mean": -2.66, "tensor": [[-2.45, 0, 0], [0, -1.86, 0.08], [0, -0.05, -3.65]]}, {"site": "O3", "mean": -2.58, "tensor": [[-2.16, 0, 0], [0, -1.68, 0], [0, 0.08, -3.9]]}, {"site": "O4", "mean": -1.76, "tensor": [[-0.97, 0, 0], [0, -3.23, 0.28], [0, 0.01, -1.06]]}, {"site": "O5", "mean": -2.49, "tensor": [[-2.44, -0.1, -0.17], [0.04, -2.38, -0.07], [-0.25, -0.06, -2.66]]}, {"site": "O6", "mean": -2.48, "tensor": [[-2.38, -0.11, 0.1], [0.06, -2.39, 0.08], [0.22, 0.11, -2.69]]}, {"site": "O7", "mean": -2.46, "tensor": [[-4.02, 0.04, -0.03], [-0.03, -1.54, 0.06], [-0.5, 0, -1.83]]}, {"site": "O8", "mean": -2.47, "tensor": [[-3.71, -0.06, -0.29], [-0.09, -1.77, 0.09], [0.4, 0.15, -1.94]]}], "infrared_active_frequencies_cm-1": [74, 91, 92, 99, 117, 131, 131, 140, 144, 151, 155, 161, 170, 175, 177, 179, 184, 191, 191, 196, 198, 206, 218, 221, 229, 245, 246, 254, 254, 255, 259, 267, 274, 275, 288, 293, 299, 300, 304, 313, 321, 324, 331, 338, 344, 352, 354, 370, 379, 379, 386, 391, 393, 398, 401, 405, 417, 420, 438, 446, 447, 451, 458, 464, 464, 474, 482, 492, 494, 495, 509, 510, 515, 521, 560, 565, 596, 637, 643, 668, 715, 717, 726, 730, 788, 790], "permittivity_that_each_adds": [0.02, 0.0, 0.0, 0.09, 0.0, 0.23, 0.2, 0.02, 0.06, 0.0, 0.01, 0.44, 0.1, 0.17, 0.0, 0.01, 0.0, 0.0, 0.0, 0.01, 0.0, 0.56, 0.01, 0.47, 0.28, 0.03, 0.5, 0.25, 0.46, 0.07, 0.04, 0.41, 0.01, 0.01, 0.01, 0.34, 1.4, 0.83, 0.01, 0.0, 0.01, 0.0, 0.82, 0.21, 0.0, 0.64, 0.0, 0.0, 0.18, 0.0, 0.28, 0.52, 0.0, 0.11, 0.01, 0.02, 0.13, 0.0, 0.05, 0.03, 0.0, 0.01, 0.0, 0.0, 0.0, 0.19, 0.0, 0.01, 0.01, 0.01, 0.34, 0.0, 0.0, 0.03, 0.0, 0.1, 0.02, 0.03, 0.19, 0.0, 0.16, 0.0, 0.0, 0.01, 0.0, 0.0], "other_optical_frequencies_cm-1": [100, 112, 151, 161, 165, 171, 182, 189, 220, 269, 281, 299, 304, 322, 334, 344, 362, 371, 408, 448, 476, 526, 551, 558, 751], "highest_polar_longitudinal_frequency_cm-1": 796}, "structure": {"cell": {"a": 11.67, "b": 7.472, "c": 5.772}, "sites": [["Y", "2a", 0, 0.1232, 0], ["Y", "4b", 0.1876, 0.3544, 0.4943], ["Y", "4b", 0.1947, 0.8887, 0.5014], ["Mo", "2a", 0, 0.621, 0.7604], ["Mo", "2a", 0, 0.6279, 0.209], ["O", "2a", 0, 0.4242, 0.9853], ["O", "2a", 0, 0.4377, 0.4829], ["O", "2a", 0, 0.8044, 0.4912], ["O", "2a", 0, 0.8278, 0.9914], ["O", "4b", 0.1531, 0.1207, 0.2496], ["O", "4b", 0.1565, 0.1249, 0.7465], ["O", "4b", 0.1591, 0.6253, 0.2508], ["O", "4b", 0.1685, 0.6265, 0.732]], "relaxed_in": "r²SCAN+U (U = 2.7 eV on Mo)", "starting_structure": "a calculated one from the Open Quantum Materials Database"}, "ground_state": {"method": "r²SCAN+U", "program": "dft", "energy_above_hull_meV_per_atom": 0, "magnetic_order": "antiferromagnetic"}, "notes_on_the_results": {"notes": ["Of the 11.2 that the ions add to the mean permittivity, 1.40 comes from the vibration at 299 cm⁻¹ (kinetic energy 84% O). The lowest vibration that adds 0.1 or more is at 131 cm⁻¹ (68% Y and 24% Mo), and adds 0.23. The polar vibrations' mean frequency, weighted by what each adds and taken over inverse squares, is 251 cm⁻¹.", "The lowest optical vibration's kinetic energy is 73% Mo and 25% O, and the highest one's 99% O.", "Where the gap without exact exchange is narrow or closed, as it is here, HSE06's electronic permittivity can be far off.", "For comparison, the crystal was relaxed again and calculated wholly in PBEsol, with a U of 4.38 eV on Mo. Its volume there is 1.6% smaller. Its gap on the k-mesh is then 1.47 eV. That gives a mean electronic permittivity of 5.04 and a static one of 16.4, with the lowest vibration at 72 cm⁻¹. That relaxation, and any run in PBEsol with phonons or Berry phases, count in this record's times, but not in its values.", "The remaining notes are on the crystal's structure and ground state.", "The crystal's relaxation began in space group Pmmn with 38 atoms in the primitive cell, and didn't keep that symmetry.", "A U works against bonds between atoms of Mo or W, and favours moments in their place: in our tests with r²SCAN, it removed the pairs of MoO₂'s measured structure, and took the real La₂Mo₂O₇ from 9 to 67 meV per atom above the hull. Here such atoms have moments and lie near enough to bond, so those moments, the structure and any gap may be false."]}, "run_times": {"this_property": ["r²SCAN+U finite-difference Γ-point phonons with their ground state (38 atoms, 48 k-points, spin-polarised): 76 min on 16 vCPUs (AMD EPYC).", "r²SCAN+U single point with Berry-phase polarisation, 65 runs (38 atoms, 140 k-points, spin-polarised): 2.0 to 3.7 min each on 16 vCPUs (AMD EPYC), summing to 3.2 h.", "HSE06 single point, 2 runs (38 atoms, 16 k-points, spin-polarised): 21 to 25 min each on 16 vCPUs (AMD EPYC).", "HSE06 DFPT permittivity and Born charges with their ground state (38 atoms, 16 k-points, further k-points of its own for the field's response, spin-polarised): 18 min on 32 vCPUs (AMD EPYC).", "PBEsol+U single point, 2 runs (38 atoms, 16 k-points, spin-polarised): 40 to 54 s each on 4 vCPUs (AMD EPYC).", "PBEsol+U single point (38 atoms, 80 k-points, spin-polarised): 49 s on 16 vCPUs (AMD EPYC).", "PBEsol+U search for the lowest filling of the orbitals (38 atoms, 8 k-points, spin-polarised, light settings): 3.5 min on 4 vCPUs (AMD EPYC).", "PBEsol+U relaxation (38 atoms, 16 k-points, spin-polarised, 9 steps): 73 s on 16 vCPUs (AMD EPYC).", "PBEsol+U single point with band energies, 5 runs (38 atoms, 80 k-points, spin-polarised): from 54 s (bands at 10 k-points) to 2.0 min (bands at 76 k-points) on 16 vCPUs (AMD EPYC), summing to 6.7 min.", "PBEsol+U DFPT Γ-point phonons, permittivity and Born charges with their ground state (38 atoms, 36 k-points, further k-points of its own for the field's response, spin-polarised): 19 min on 16 vCPUs (AMD EPYC).", "Together these used 101 vCPU-hours."]}}